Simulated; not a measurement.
{"formula": "K3Ta2AsSe11", "space_group": "Cc", "property": "an insulator's optical gap, which is its quasiparticle gap less the exciton's binding", "method": {"name": "G₀W₀ with the Bethe–Salpeter equation, starting from the crystal as relaxed in r²SCAN+rVV10", "program": "dft", "as_run": ["Optical gap by G₀W₀ and the Bethe–Salpeter equation, in the DFT code, from r²SCAN's states on its structure from r²SCAN+rVV10. Spin–orbit coupling, phonons and the ions' screening are left out."], "by_quantity": ["optical gap: G₀W₀ and the Bethe–Salpeter equation, for the lowest exciton, which may be dark or indirect"], "in_general": "The lowest singlet exciton's binding energy is taken off G₀W₀'s gap from r²SCAN, which copper can make 1 eV too low. Spin–orbit coupling, phonons and the ions' screening are left out. The result missed 45 measured optical gaps above 3 eV by 0.4 eV on average, against HSE06's 0.8. It was 0.3 eV too high in d⁰ and f⁰ oxides under 5 eV, probably partly because our basis is incomplete, and averaged 0.3 too low above 5 eV. The DFT code calculates the quasiparticle levels and solves the equation. Our own scripts extrapolate both in k-points and basis, subtract the binding from the gap, and use the Wannier–Mott formula for an exciton that is too wide.", "caveats": ["No parameter was fitted to measurement, but r²SCAN is G₀W₀'s usual start here because it came nearest to measured gaps in tests, which may have included this crystal."]}, "notes": ["Optical gap by G₀W₀ and the Bethe–Salpeter equation, in the DFT code, from r²SCAN's states on its structure from r²SCAN+rVV10. Spin–orbit coupling, phonons and the ions' screening are left out."], "values": {"optical_gap_by_G₀W₀_and_the_Bethe–Salpeter_equation_in_eV": 1.9, "energy_of_the_lowest_direct_exciton_by_G₀W₀_and_the_Bethe–Salpeter_equation_in_eV": 1.95, "excess_of_the_least_direct_gap_over_the_band_gap_by_G₀W₀_before_the_exciton_in_eV": 0.05, "binding_energy_of_the_exciton_that_the_optical_gap_counts_in_eV": 0.43, "band_gap_by_G₀W₀_before_the_exciton_in_eV": 2.33, "is_found_to_have_a_dark_or_weak_lowest_exciton_with_no_bright_line_within_0.4_eV_(counted_as_no_if_its_brightness_isn't_calculated)": false}, "structure": {"cell": {"a": 14.902, "b": 12.882, "c": 9.946, "beta": 100.61}, "sites": [["K", "4a", 0, 0.0674, 0], ["K", "4a", 0.1174, 0.417, 0.7547], ["K", "4a", 0.2431, 0.0751, 0.6626], ["Ta", "4a", 0.1988, 0.2286, 0.2728], ["Ta", "4a", 0.3832, 0.2921, 0.0878], ["As", "4a", 0.4604, 0.1495, 0.8173], ["Se", "4a", 0.0372, 0.1703, 0.6742], ["Se", "4a", 0.087, 0.3117, 0.0724], ["Se", "4a", 0.1174, 0.3497, 0.4268], ["Se", "4a", 0.1271, 0.076, 0.3299], ["Se", "4a", 0.2031, 0.2019, 0.0127], ["Se", "4a", 0.2986, 0.4656, 0.0264], ["Se", "4a", 0.3078, 0.4062, 0.2521], ["Se", "4a", 0.332, 0.248, 0.4838], ["Se", "4a", 0.3683, 0.1554, 0.2945], ["Se", "4a", 0.3915, 0.3159, 0.8284], ["Se", "4a", 0.395, 0.0922, 0.0123]], "relaxed_in": "r²SCAN+rVV10", "starting_structure": "a measured one from the Crystallography Open Database"}, "notes_on_the_results": {"notes": ["Band gap by G₀W₀: 2.33 eV, indirect, from the zone-boundary point k = (1, 0, 0) to a point near k = (0.85, 0, −0.58). At their nearest, the two edges' k-points lie 0.27 Å⁻¹ apart. The least direct gap is 2.38 eV, at a point near k = (0.73, 0.07, −0.58). Other k-points, in another valley or along a flat band, lie so near an edge in energy that whether the gap is direct is too close to tell. Taken at face value, the valence band is about as high at a point near k = (0.4, 0, 0.38) as at the zone-boundary point k = (1, 0, 0). Here k is in the reciprocal axes of the conventional cell.", "On r²SCAN's bands, all moved by one shift, the equation binds the lowest singlet exciton by 0.44 eV below the least direct gap, with an electronic permittivity of 6.11 in the random-phase approximation, after numerical corrections to the 0.43 and 0.43 eV that meshes of 8 and 12 k-points give. G₀W₀'s own levels, by a run on a coarse mesh, hardly change that.", "The lowest singlet is bright.", "Optical gap: 1.90 eV, with a numerical error of about 0.06 eV. The binding energy is taken off the band gap, which lies a little under the least direct one.", "Spin–orbit coupling narrows r²SCAN's gap by 0.04 eV, which isn't included."], "on_the_method": {"uncertainty_of_the_calculation": {"optical gap": "0.06 eV"}}}, "run_times": {"this_calculation": ["G₀W₀@r²SCAN quasiparticle energies with their ground state, 3 runs (34 atoms): from 29 s (1 k-point, 2,375 bands, 100 eV screening cutoff) to 41 s (1 k-point, 2,564 bands, 105 eV screening cutoff) on 16 vCPUs, summing to 1.9 min.", "G₀W₀@r²SCAN quasiparticle energies with their ground state, 3 runs (34 atoms): from 85 s (2×2×2 k-mesh, 2,375 bands, 100 eV screening cutoff) to 3.0 min (1 k-point, 9,204 bands, 260 eV screening cutoff) on 60 vCPUs (AMD EPYC), summing to 6.3 min.", "r²SCAN single point (34 atoms, 12 k-points): 39 s on 4 vCPUs (Intel Xeon).", "r²SCAN single point (34 atoms, 45 k-points): 57 s on 16 vCPUs (Intel Xeon).", "r²SCAN single point with band energies, 7 runs (34 atoms): from 24 s (12 k-points, bands at 4 k-points) to 2.7 min (45 k-points, bands at 53 k-points) on 16 vCPUs, summing to 9.2 min.", "r²SCAN DFPT permittivity and Born charges with their ground state (34 atoms, 32 k-points, 128-point k-mesh for the field's response in a reduced basis): 26 min on 32 vCPUs (Intel Xeon).", "BSE@r²SCAN singlet and triplet excitons with their ground state and RPA screening, 3 runs (34 atoms, 31 valence and 12 conduction bands, 754 empty bands in the screening, 50 eV screening cutoff): from 5.3 min (2×2×2 k-mesh) to 7.9 min (12 k-points) on 16 vCPUs (AMD EPYC), summing to 19 min.", "BSE@r²SCAN singlet and triplet excitons with their ground state and RPA screening (34 atoms, 2×2×2 k-mesh, 60 valence and 47 conduction bands, 2,459 empty bands in the screening, 110 eV screening cutoff): 23 min on 32 vCPUs (AMD EPYC).", "BSE@G₀W₀@r²SCAN singlet exciton with its quasiparticle energies and ground state (34 atoms, 2×2×2 k-mesh, 31 valence and 12 conduction bands, 2,131 empty bands in the screening, 100 eV screening cutoff): 1.7 h on 16 vCPUs (AMD EPYC).", "r²SCAN+SOC single point with band energies (34 atoms, 12 k-points, with a search for the band edges over many further k-points): 3.3 min on 16 vCPUs (Intel Xeon).", "Together these used 69 vCPU-hours."]}}